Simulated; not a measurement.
{"formula": "ZrPt3", "space_group": "Pm-3m", "property": "orbital make-up of the electronic states", "method": {"name": "r²SCAN, with Löwdin's projections of the states", "program": "our DFT code", "known_error": "In our tests on 61 crystals, our DFT code and VASP agreed within 0.05 eV on a centre and 1 point on a share nine times in ten, but another choice of orbitals often changes a share by 10 to 60% of itself, and typically moves a centre by 0.1 eV, or by 0.3 for an early metal's d and 0.7 for a metal's p."}, "notes": ["Our DFT code projects the states on free atoms' orbitals, made orthogonal by Löwdin's method, and our own script averages over energy, so counts and shares are approximate.", "A shell's centre is the mean energy of the middle 80% of its filled states, over all its element's atoms, and its marks are the means around their 10% and 90% points. Its count includes its share of the bonds, so a formally empty shell has one too.", "Energies are from the Fermi level, and states are counted down to −12 eV, or −17 for Zr 4d. A shell may have gaps between its marks, so its centre is a mean and needn't be a level. Weight in a distant band can pull a mark far out, and the centre too.", "Densities of states are of both spins, and are converged to about 5%, except beside narrow peaks and in dips. Those at the Fermi level are averaged over about 0.1 eV, so beside a steep edge they take in its tail.", "The rest of the states lies in shells that aren't named, such as most elements' outer s, or in no orbital, as between the atoms. Most metals' empty p shells aren't projected on, so their neighbours' counts and shares take in part of that weight.", "These states are calculated without spin–orbit coupling, which would split Pt 5d.", "The remaining notes are on the crystal's structure and ground state.", "A real form can lie above another if it is made at high pressure or temperature. DFT can also misrank two forms, as r²SCAN puts rutile above anatase, and hcp Co above bcc."], "caution": "The crystal's structure or ground state is in some doubt; see the notes after the results.", "values": {"filled_shells": {"Zr 4d": {"electrons_per_atom": 2.9, "centre_eV": -4.68, "lower_mark_eV": -7.2, "upper_mark_eV": -2.0}, "Pt 5d": {"electrons_per_atom": 9.0, "centre_eV": -4.49, "lower_mark_eV": -6.7, "upper_mark_eV": -2.1}}, "states_at_the_fermi_level_per_eV_per_atom": 0.11, "mean_states_per_eV_per_atom_in_ranges_from_the_fermi_level": {"−1.5 to 0 eV": 0.27, "−0.3 to 0 eV": 0.044, "0 to 0.3 eV": 0.32, "0 to 1.5 eV": 1.16}, "shares_at_the_fermi_level_percent": {"Zr 4d": 51, "Pt 5d": 21, "the rest": 28}, "states_at_the_fermi_level_per_eV_per_atom_of_its_element": {"Zr 4d": 0.22, "Pt 5d": 0.031}}, "structure": {"cell": {"a": 4.022}, "sites": [["Zr", "1a", 0, 0, 0], ["Pt", "3c", 0, 0.5, 0.5]], "relaxed_in": "r²SCAN", "starting_structure": "a measured one from the Crystallography Open Database"}, "ground_state": {"method": "r²SCAN", "program": "our DFT code", "energy_above_hull_meV_per_atom": 14, "magnetic_order": "none"}, "notes_on_the_results": {"notes": ["Within 1.5 eV of the Fermi level the density of states, per eV and atom and averaged over about 0.1 eV, is highest (2.03) at +0.65 eV. It stays above half of that from +0.38 to +1.23 eV. Within 1.5 eV of the Fermi level it is lowest (0.023) at −0.40 eV.", "The remaining notes are on the crystal's structure and ground state.", "The crystal lies 14 meV per atom above another structure of this formula, one from the Materials Project in space group P6_3/mmc."]}, "run_times": {"this_property": ["Our DFT code, r²SCAN single point with density of states (4 atoms, 9×9×9 k-mesh, 16×16×16 k-mesh for the density of states): 9 s on 4 vCPUs (AMD EPYC)."]}}